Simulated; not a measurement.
{"material": "amorphous Si₀.₆Sc₀.₄O₁.₈ on Si₃Ge", "family": "amorphous insulators on silicon, germanium and other cubic channels", "design": {"channel": "Si3Ge", "host": "Si", "guest": "Sc", "share": 0.4, "nitrogen": 0}, "what": "one periodic stack of amorphous Si₀.₆Sc₀.₄O₁.₈ and Si₃Ge(001), with two interfaces", "formula": "Sc18Ge24O97Si91", "method": "A stack is periodic, with two abrupt interfaces on Si₃Ge(001), and has no native oxide, interlayer, hydrogen or fixed charge. The insulator has just enough extra anions to take the electrons of the faces' cut bonds. The channel is an unstrained, ordered cell of eight atoms, and not a random alloy. The insulator was melted and quenched between the faces by the learned potential PET-MAD, with every mass set to 25 u, under restraints that keep the channel whole, its back bonds free of anions, the anions apart and the film unpolarised. Then r²SCAN relaxed it for up to about eight steps at one k-point, with the channel's inner planes held, and lined up the two sides by the potentials at their atoms. The insulator's edges are medians over 6 cells of the glass alone, which PET-MAD quenched and r²SCAN relaxed. They are from PBE0 with 1/ε∞ of exact exchange, in one snapshot of PET-MAD's zero-point and 300 K vibrations. The channel's edges are HSE06's at r²SCAN's lattice, with the valence edge raised as spin–orbit coupling raises r²SCAN's. The code is our DFT code, but for the channel's lattice and spin–orbit shift and the glass's ε∞, which are VASP's.", "check_against_measurements": {"summary": "This method failed its check, against internal photoemission from one group on 12 channels and photoemission from seven groups on silicon. Between channels, a change in the insulator's conduction edge over the channel's valence edge was 0.68 eV off (root mean square), where 0.5 was allowed and predicting no change gives 0.70. A change of insulator was 0.69 eV off for electrons, against 0.64, and 0.87 for holes, against 0.92. Without silica, both were about twice as far off as predicting no change. Against internal photoemission, the conduction edges of insulators other than silica lay 0.5 eV too low on silicon, on average, and 0.5 eV too high on germanium. Barriers for holes were 0.7 eV too high on average, and Al₂O₃'s and HfO₂'s on silicon 0.9 to 2.3 eV too high. Nine of the alloy channels weren't compared, SiGe among them. The channel's gap, which the barrier for electrons subtracts, is unchecked, as are the density, the permittivity and the bonds.", "properties": {}}, "caveats": ["The potential feels no long-range field, and it sets where the ions near the interface end up, and so the interface's dipole. Melting eight pairs again in r²SCAN moved their mean barriers by up to 0.7 eV, and the standard errors leave that out.", "A stack has a gap if r²SCAN gives it over 0.3 eV at its one k-point. The others are averaged in, and the mean is unsound if they are the majority.", "By our own rule, a cell is partly crystallised if its cations' strongest Bragg peak is over half a perfect crystal's. Glassy ones have 0.15 to 0.4 of it, and some lie between.", "The hybrid's gaps of these glasses can miss those of real films by about 2 eV either way. Silica's is 9.9 eV against a measured 8.9 (Afanas'ev and Stesmans, 2000)."], "against_photoemission": "This very pair wasn't compared. In the check's Si₀.₆Hf₀.₄O₂ on Si, the insulator's conduction edge over the channel's valence edge is 0.28 eV above one group's measured value, and the barrier for holes is 1.22 eV above one group's measured value. In the check's SiO₂ on Si, the insulator's conduction edge over the channel's valence edge is 0.11 eV below the median of 3 series of measurements (whose values span 0.2 eV), and the barrier for holes is 1.13 eV above the median of 5 series of measurements (whose values span 0.5 eV). This design may miss by another amount.", "this_stack": {"electron_barrier_ev": 2.283, "hole_barrier_ev": 4.655, "r2scan_gap_at_one_k_point_ev": 0.047}, "mean_of_all_stacks": {"electron_barrier_ev": 2.685, "hole_barrier_ev": 4.253, "percent_with_a_gap": 60.0}, "partly_crystallised": false, "strongest_bragg_peak_of_the_cations": 0.224, "mean_atom_of_the_channel_faces": {"bonds_to_insulator_anions": 2.0, "bonds_to_insulator_cations": 0.0, "bonds_along_the_face": 0.0, "share_with_under_four_bonds": 0.062}, "largest_force_left_ev_angstrom": 0.079, "quench_ps": 14.1, "structure_from_learned_potential": {"lattice_angstrom": [[10.99, 0.0, 0.0], [0.0, 10.99, 0.0], [0.0, 0.0, 32.553]], "sites_fractional": [["Si", 0.9825, 0.9941, 0.4227], ["Si", 0.2491, 0.311, 0.4389], ["Si", 0.9607, 0.485, 0.4217], ["Si", 0.2728, 0.7611, 0.4248], ["Si", 0.4475, 0.9948, 0.4267], ["Si", 0.7754, 0.2656, 0.4289], ["Si", 0.4863, 0.4543, 0.4213], ["Si", 0.779, 0.7877, 0.4229], ["Ge", 0.1151, 0.3735, 0.3834], ["Si", 0.3507, 0.135, 0.3828], ["Ge", 0.1238, 0.8699, 0.3838], ["Si", 0.3826, 0.6175, 0.3841], ["Ge", 0.6318, 0.3575, 0.3808], ["Si", 0.8758, 0.131, 0.3813], ["Ge", 0.6143, 0.8862, 0.3871], ["Si", 0.8663, 0.6324, 0.3802], ["Si", 0.0, 0.2482, 0.338], ["Ge", 0.2478, 0.9984, 0.3385], ["Si", 0.0, 0.7478, 0.3386], ["Ge", 0.2484, 0.5009, 0.3399], ["Si", 0.4939, 0.2398, 0.3392], ["Ge", 0.7459, 0.0033, 0.3397], ["Si", 0.5015, 0.7495, 0.3407], ["Ge", 0.7458, 0.4995, 0.338], ["Si", 0.1236, 0.1264, 0.2954], ["Si", 0.3764, 0.3736, 0.2954], ["Si", 0.1236, 0.6264, 0.2954], ["Si", 0.3764, 0.8736, 0.2954], ["Si", 0.6236, 0.1264, 0.2954], ["Si", 0.8764, 0.3736, 0.2954], ["Si", 0.6236, 0.6264, 0.2954], ["Si", 0.8764, 0.8736, 0.2954], ["Si", 0.9986, 0.0014, 0.2541], ["Si", 0.2514, 0.2486, 0.2541], ["Si", 0.9986, 0.5014, 0.2541], ["Si", 0.2514, 0.7486, 0.2541], ["Si", 0.4986, 0.0014, 0.2541], ["Si", 0.7514, 0.2486, 0.2541], ["Si", 0.4986, 0.5014, 0.2541], ["Si", 0.7514, 0.7486, 0.2541], ["Ge", 0.1236, 0.3736, 0.2119], ["Si", 0.3764, 0.1264, 0.2119], ["Ge", 0.1236, 0.8736, 0.2119], ["Si", 0.3764, 0.6264, 0.2119], ["Ge", 0.6236, 0.3736, 0.2119], ["Si", 0.8764, 0.1264, 0.2119], ["Ge", 0.6236, 0.8736, 0.2119], ["Si", 0.8764, 0.6264, 0.2119], ["Si", 0.9986, 0.2486, 0.1688], ["Ge", 0.2514, 0.0014, 0.1688], ["Si", 0.9986, 0.7486, 0.1688], ["Ge", 0.2514, 0.5014, 0.1688], ["Si", 0.4986, 0.2486, 0.1688], ["Ge", 0.7514, 0.0014, 0.1688], ["Si", 0.4986, 0.7486, 0.1688], ["Ge", 0.7514, 0.5014, 0.1688], ["Si", 0.1236, 0.1264, 0.1266], ["Si", 0.3764, 0.3736, 0.1266], ["Si", 0.1236, 0.6264, 0.1266], ["Si", 0.3764, 0.8736, 0.1266], ["Si", 0.6236, 0.1264, 0.1266], ["Si", 0.8764, 0.3736, 0.1266], ["Si", 0.6236, 0.6264, 0.1266], ["Si", 0.8764, 0.8736, 0.1266], ["Si", 0.0069, 0.9931, 0.0879], ["Si", 0.2567, 0.2433, 0.0853], ["Si", 0.0051, 0.4974, 0.084], ["Si", 0.2571, 0.7397, 0.0853], ["Si", 0.5046, 0.9965, 0.0852], ["Si", 0.7552, 0.2454, 0.0861], ["Si", 0.5035, 0.4929, 0.0868], ["Si", 0.7543, 0.7488, 0.0856], ["Ge", 0.14, 0.3754, 0.0425], ["Si", 0.3791, 0.1133, 0.0431], ["Ge", 0.1193, 0.8559, 0.046], ["Si", 0.3845, 0.6149, 0.0446], ["Ge", 0.6177, 0.3571, 0.0447], ["Si", 0.8979, 0.131, 0.0489], ["Ge", 0.6286, 0.8725, 0.0421], ["Si", 0.8813, 0.6273, 0.0441], ["Si", 0.0472, 0.217, 0.0042], ["Ge", 0.2423, 0.9828, 0.0032], ["Si", 0.9721, 0.7733, 0.9991], ["Ge", 0.2742, 0.4871, 0.993], ["Si", 0.4767, 0.2528, 0.9992], ["Ge", 0.782, 0.002, 0.0064], ["Si", 0.5287, 0.7161, 0.0034], ["Ge", 0.7363, 0.5055, 0.0082], ["O", 0.2991, 0.3185, 0.8164], ["Sc", 0.4521, 0.6877, 0.6389], ["O", 0.1297, 0.4479, 0.8915], ["O", 0.3849, 0.3609, 0.989], ["Sc", 0.6758, 0.5896, 0.5857], ["O", 0.8794, 0.8829, 0.9878], ["Sc", 0.8457, 0.2995, 0.9334], ["O", 0.1792, 0.0355, 0.6817], ["O", 0.2375, 0.5529, 0.8305], ["Si", 0.1112, 0.0879, 0.5044], ["O", 0.7868, 0.4322, 0.9651], ["Si", 0.9942, 0.4716, 0.8708], ["O", 0.8422, 0.5434, 0.5903], ["O", 0.7162, 0.9316, 0.5193], ["O", 0.7379, 0.7332, 0.4676], ["O", 0.2281, 0.4468, 0.465], ["Sc", 0.4595, 0.3977, 0.5891], ["O", 0.3235, 0.8436, 0.6779], ["O", 0.613, 0.9894, 0.9128], ["Si", 0.2906, 0.4929, 0.7126], ["O", 0.9027, 0.3683, 0.8831], ["Si", 0.3002, 0.4565, 0.7991], ["O", 0.7365, 0.8069, 0.8442], ["O", 0.597, 0.4673, 0.5472], ["O", 0.3988, 0.3853, 0.5269], ["Sc", 0.1354, 0.7369, 0.6095], ["Sc", 0.0233, 0.9771, 0.6423], ["Si", 0.9692, 0.2035, 0.5735], ["O", 0.6914, 0.223, 0.9001], ["Si", 0.2883, 0.1881, 0.7928], ["O", 0.0987, 0.7355, 0.675], ["O", 0.4641, 0.7737, 0.965], ["Si", 0.2345, 0.5454, 0.8805], ["Si", 0.6554, 0.2851, 0.8541], ["O", 0.0349, 0.0725, 0.4617], ["Sc", 0.0673, 0.0537, 0.7392], ["O", 0.4226, 0.1573, 0.7715], ["Si", 0.1527, 0.5655, 0.4812], ["O", 0.9097, 0.7819, 0.5227], ["O", 0.9802, 0.3432, 0.5897], ["O", 0.2382, 0.0088, 0.5044], ["Sc", 0.5787, 0.8765, 0.868], ["O", 0.8676, 0.381, 0.4408], ["O", 0.8886, 0.1208, 0.7614], ["O", 0.5047, 0.7231, 0.8802], ["O", 0.3938, 0.0383, 0.632], ["O", 0.277, 0.0863, 0.8297], ["Si", 0.3423, 0.9577, 0.8363], ["O", 0.3868, 0.123, 0.5521], ["O", 0.0536, 0.7217, 0.8062], ["Si", 0.3813, 0.0312, 0.5122], ["Si", 0.5328, 0.104, 0.7985], ["Sc", 0.2178, 0.3605, 0.5294], ["O", 0.3698, 0.5244, 0.896], ["O", 0.1911, 0.9124, 0.6174], ["O", 0.3812, 0.9272, 0.882], ["O", 0.4846, 0.9682, 0.8154], ["O", 0.9911, 0.1206, 0.613], ["Si", 0.4935, 0.4936, 0.512], ["Sc", 0.4991, 0.6133, 0.7437], ["O", 0.2646, 0.3924, 0.5955], ["Si", 0.7993, 0.138, 0.8003], ["O", 0.3941, 0.3392, 0.4308], ["Si", 0.6719, 0.7807, 0.6737], ["O", 0.8799, 0.8921, 0.4372], ["O", 0.0518, 0.9529, 0.796], ["O", 0.5008, 0.2438, 0.6121], ["O", 0.1728, 0.8431, 0.7427], ["Sc", 0.9432, 0.6143, 0.689], ["O", 0.6668, 0.0847, 0.7776], ["O", 0.9769, 0.8398, 0.5984], ["O", 0.8077, 0.8478, 0.773], ["O", 0.1413, 0.1088, 0.9957], ["O", 0.439, 0.9003, 0.5245], ["O", 0.4341, 0.4737, 0.7108], ["Si", 0.2174, 0.7663, 0.7028], ["O", 0.4178, 0.7793, 0.5879], ["O", 0.5313, 0.1806, 0.9594], ["O", 0.2311, 0.4497, 0.7554], ["O", 0.8326, 0.6271, 0.8021], ["O", 0.0074, 0.4857, 0.8212], ["O", 0.8414, 0.177, 0.5518], ["O", 0.2799, 0.6195, 0.6265], ["Si", 0.6395, 0.117, 0.9323], ["O", 0.6155, 0.421, 0.8618], ["Sc", 0.3271, 0.7576, 0.5325], ["O", 0.2573, 0.9048, 0.9575], ["O", 0.2928, 0.6473, 0.719], ["Si", 0.0125, 0.8526, 0.5489], ["O", 0.9582, 0.6058, 0.8897], ["O", 0.0723, 0.5446, 0.6153], ["O", 0.7255, 0.198, 0.4694], ["O", 0.4637, 0.0682, 0.4722], ["O", 0.9098, 0.4583, 0.6621], ["O", 0.1798, 0.1737, 0.7614], ["O", 0.9989, 0.8432, 0.8859], ["Sc", 0.9092, 0.8965, 0.8362], ["O", 0.833, 0.0541, 0.8391], ["Si", 0.7387, 0.74, 0.7986], ["O", 0.2134, 0.2281, 0.4794], ["O", 0.6738, 0.9196, 0.6888], ["Si", 0.0374, 0.7186, 0.907], ["O", 0.946, 0.9778, 0.6984], ["O", 0.5454, 0.4892, 0.4659], ["O", 0.0195, 0.5636, 0.4602], ["O", 0.7956, 0.7109, 0.6858], ["Si", 0.974, 0.5986, 0.7916], ["O", 0.0276, 0.718, 0.9573], ["O", 0.6072, 0.6887, 0.7866], ["Sc", 0.7923, 0.9739, 0.729], ["O", 0.761, 0.2696, 0.819], ["O", 0.2084, 0.4462, 0.6747], ["O", 0.5499, 0.1886, 0.839], ["O", 0.6801, 0.7237, 0.5446], ["O", 0.7575, 0.1085, 0.9636], ["O", 0.4363, 0.516, 0.7961], ["O", 0.1547, 0.5331, 0.5293], ["Si", 0.7669, 0.7941, 0.5117], ["Si", 0.2785, 0.9697, 0.6522], ["Sc", 0.5742, 0.8624, 0.5687], ["Si", 0.9397, 0.4636, 0.6139], ["O", 0.5526, 0.7111, 0.6948], ["O", 0.1424, 0.7764, 0.5486], ["O", 0.6335, 0.6207, 0.9905], ["O", 0.9926, 0.261, 0.9622], ["Si", 0.209, 0.4898, 0.6267], ["O", 0.5296, 0.5352, 0.6211], ["O", 0.5897, 0.0429, 0.5795], ["O", 0.224, 0.6955, 0.4695], ["O", 0.6345, 0.7654, 0.6245], ["O", 0.1871, 0.6817, 0.8995], ["O", 0.0851, 0.2035, 0.5386], ["O", 0.4265, 0.6209, 0.5198], ["O", 0.3646, 0.8717, 0.4401], ["O", 0.9961, 0.5797, 0.7441], ["Sc", 0.3472, 0.7916, 0.9213], ["Si", 0.1374, 0.8347, 0.7913], ["Sc", 0.505, 0.5593, 0.8555], ["O", 0.2646, 0.8457, 0.8165], ["Si", 0.4674, 0.1125, 0.5954], ["Sc", 0.7082, 0.1118, 0.5224], ["O", 0.0295, 0.9894, 0.5336]]}, "structure_after_r2scan": {"lattice_angstrom": [[10.99, 0.0, 0.0], [0.0, 10.99, 0.0], [0.0, 0.0, 32.553]], "sites_fractional": [["Si", 0.9854, 0.9986, 0.4185], ["Si", 0.2445, 0.3177, 0.4359], ["Si", 0.9569, 0.4908, 0.4189], ["Si", 0.2717, 0.7656, 0.4216], ["Si", 0.4471, 0.9975, 0.4231], ["Si", 0.7737, 0.269, 0.4245], ["Si", 0.4831, 0.4613, 0.4192], ["Si", 0.7793, 0.794, 0.4204], ["Ge", 0.112, 0.3791, 0.3816], ["Si", 0.3494, 0.1374, 0.3804], ["Ge", 0.1235, 0.8716, 0.3815], ["Si", 0.3822, 0.6223, 0.3826], ["Ge", 0.6274, 0.3617, 0.3794], ["Si", 0.8759, 0.1343, 0.379], ["Ge", 0.6137, 0.8905, 0.3856], ["Si", 0.8633, 0.6368, 0.3781], ["Si", 0.0009, 0.2498, 0.3368], ["Ge", 0.2483, 0.9992, 0.3369], ["Si", 0.9997, 0.7484, 0.3374], ["Ge", 0.2499, 0.5026, 0.3389], ["Si", 0.4934, 0.2412, 0.338], ["Ge", 0.7476, 0.0047, 0.3384], ["Si", 0.5022, 0.7517, 0.3397], ["Ge", 0.7457, 0.4997, 0.3369], ["Si", 0.1236, 0.1264, 0.2954], ["Si", 0.3764, 0.3736, 0.2954], ["Si", 0.1236, 0.6264, 0.2954], ["Si", 0.3764, 0.8736, 0.2954], ["Si", 0.6236, 0.1264, 0.2954], ["Si", 0.8764, 0.3736, 0.2954], ["Si", 0.6236, 0.6264, 0.2954], ["Si", 0.8764, 0.8736, 0.2954], ["Si", 0.9986, 0.0014, 0.2541], ["Si", 0.2514, 0.2486, 0.2541], ["Si", 0.9986, 0.5014, 0.2541], ["Si", 0.2514, 0.7486, 0.2541], ["Si", 0.4986, 0.0014, 0.2541], ["Si", 0.7514, 0.2486, 0.2541], ["Si", 0.4986, 0.5014, 0.2541], ["Si", 0.7514, 0.7486, 0.2541], ["Ge", 0.1236, 0.3736, 0.2119], ["Si", 0.3764, 0.1264, 0.2119], ["Ge", 0.1236, 0.8736, 0.2119], ["Si", 0.3764, 0.6264, 0.2119], ["Ge", 0.6236, 0.3736, 0.2119], ["Si", 0.8764, 0.1264, 0.2119], ["Ge", 0.6236, 0.8736, 0.2119], ["Si", 0.8764, 0.6264, 0.2119], ["Si", 0.9986, 0.2486, 0.1688], ["Ge", 0.2514, 0.0014, 0.1688], ["Si", 0.9986, 0.7486, 0.1688], ["Ge", 0.2514, 0.5014, 0.1688], ["Si", 0.4986, 0.2486, 0.1688], ["Ge", 0.7514, 0.0014, 0.1688], ["Si", 0.4986, 0.7486, 0.1688], ["Ge", 0.7514, 0.5014, 0.1688], ["Si", 0.1236, 0.1264, 0.1266], ["Si", 0.3764, 0.3736, 0.1266], ["Si", 0.1236, 0.6264, 0.1266], ["Si", 0.3764, 0.8736, 0.1266], ["Si", 0.6236, 0.1264, 0.1266], ["Si", 0.8764, 0.3736, 0.1266], ["Si", 0.6236, 0.6264, 0.1266], ["Si", 0.8764, 0.8736, 0.1266], ["Si", 0.0043, 0.9954, 0.0873], ["Si", 0.2569, 0.2443, 0.0855], ["Si", 0.0007, 0.5025, 0.0837], ["Si", 0.2521, 0.745, 0.0845], ["Si", 0.5013, 0.9998, 0.0844], ["Si", 0.7533, 0.2479, 0.0854], ["Si", 0.5028, 0.494, 0.0859], ["Si", 0.752, 0.7515, 0.0843], ["Ge", 0.1311, 0.3727, 0.0439], ["Si", 0.3775, 0.1195, 0.0413], ["Ge", 0.1182, 0.8645, 0.043], ["Si", 0.3888, 0.6278, 0.0444], ["Ge", 0.6212, 0.3638, 0.0421], ["Si", 0.8952, 0.1332, 0.0476], ["Ge", 0.6268, 0.8795, 0.0403], ["Si", 0.878, 0.6309, 0.0409], ["Si", 0.0387, 0.2227, 0.0027], ["Ge", 0.234, 0.0001, 0.0008], ["Si", 0.9686, 0.7804, 0.9975], ["Ge", 0.2819, 0.4803, 0.0027], ["Si", 0.4782, 0.2585, 0.9984], ["Ge", 0.7819, 0.0059, 0.0046], ["Si", 0.5277, 0.7273, 0.0006], ["Ge", 0.7316, 0.5148, 0.0032], ["O", 0.3182, 0.3283, 0.8101], ["Sc", 0.4505, 0.705, 0.6368], ["O", 0.1246, 0.4585, 0.8903], ["O", 0.3845, 0.3647, 0.9842], ["Sc", 0.6758, 0.6058, 0.5848], ["O", 0.8762, 0.8881, 0.9831], ["Sc", 0.8431, 0.3137, 0.9308], ["O", 0.1837, 0.0556, 0.6756], ["O", 0.2738, 0.553, 0.8363], ["Si", 0.1184, 0.102, 0.4989], ["O", 0.7695, 0.4483, 0.9567], ["Si", 0.9919, 0.4851, 0.8681], ["O", 0.8415, 0.5523, 0.586], ["O", 0.721, 0.9429, 0.5151], ["O", 0.7395, 0.7414, 0.4653], ["O", 0.2197, 0.4508, 0.4636], ["Sc", 0.4559, 0.4179, 0.5875], ["O", 0.3248, 0.8614, 0.6726], ["O", 0.6115, 0.001, 0.9098], ["Si", 0.2883, 0.5177, 0.7116], ["O", 0.8992, 0.3813, 0.8786], ["Si", 0.3165, 0.4697, 0.7972], ["O", 0.7396, 0.8303, 0.8387], ["O", 0.5915, 0.4893, 0.5452], ["O", 0.3935, 0.4061, 0.5256], ["Sc", 0.1353, 0.7542, 0.6058], ["Sc", 0.0272, 0.9951, 0.6394], ["Si", 0.9723, 0.2185, 0.5687], ["O", 0.6922, 0.2304, 0.8975], ["Si", 0.3046, 0.1972, 0.7873], ["O", 0.0981, 0.7573, 0.6708], ["O", 0.4638, 0.7847, 0.9614], ["Si", 0.2335, 0.5537, 0.8852], ["Si", 0.6538, 0.2938, 0.8525], ["O", 0.0445, 0.0799, 0.4556], ["Sc", 0.0709, 0.0727, 0.7378], ["O", 0.4379, 0.163, 0.766], ["Si", 0.1477, 0.5734, 0.4787], ["O", 0.9131, 0.7931, 0.5191], ["O", 0.9882, 0.3597, 0.5837], ["O", 0.2434, 0.0178, 0.5019], ["Sc", 0.5811, 0.88, 0.8676], ["O", 0.8652, 0.3846, 0.4364], ["O", 0.8978, 0.1442, 0.7595], ["O", 0.5064, 0.7247, 0.8749], ["O", 0.3987, 0.0526, 0.6255], ["O", 0.2906, 0.0964, 0.8242], ["Si", 0.353, 0.9667, 0.8319], ["O", 0.3952, 0.1421, 0.5466], ["O", 0.076, 0.7285, 0.7989], ["Si", 0.3865, 0.0451, 0.5084], ["Si", 0.5434, 0.1102, 0.7955], ["Sc", 0.2139, 0.3738, 0.528], ["O", 0.3604, 0.54, 0.9078], ["O", 0.1948, 0.9291, 0.612], ["O", 0.3846, 0.9308, 0.8775], ["O", 0.4958, 0.9744, 0.8117], ["O", 0.9939, 0.1348, 0.6079], ["Si", 0.4903, 0.5112, 0.5093], ["Sc", 0.5172, 0.6205, 0.7409], ["O", 0.2616, 0.4081, 0.595], ["Si", 0.8069, 0.1593, 0.7983], ["O", 0.3883, 0.3485, 0.428], ["Si", 0.678, 0.7896, 0.6705], ["O", 0.8823, 0.8973, 0.433], ["O", 0.0595, 0.9671, 0.7941], ["O", 0.505, 0.2618, 0.6071], ["O", 0.1739, 0.8707, 0.7374], ["Sc", 0.95, 0.6187, 0.6845], ["O", 0.6785, 0.0964, 0.7748], ["O", 0.9792, 0.8589, 0.5941], ["O", 0.8288, 0.8694, 0.7698], ["O", 0.1319, 0.1196, 0.987], ["O", 0.4459, 0.9163, 0.5217], ["O", 0.4299, 0.4938, 0.7062], ["Si", 0.2169, 0.7889, 0.6985], ["O", 0.4219, 0.7891, 0.5835], ["O", 0.5314, 0.1903, 0.9573], ["O", 0.2349, 0.4784, 0.756], ["O", 0.8476, 0.6509, 0.8], ["O", 0.0188, 0.501, 0.8187], ["O", 0.8443, 0.1961, 0.5469], ["O", 0.2786, 0.636, 0.6227], ["Si", 0.6401, 0.1265, 0.931], ["O", 0.6032, 0.4258, 0.8601], ["Sc", 0.3289, 0.777, 0.5286], ["O", 0.253, 0.9221, 0.9543], ["O", 0.2883, 0.67, 0.7152], ["Si", 0.0146, 0.8687, 0.5446], ["O", 0.9555, 0.6203, 0.8855], ["O", 0.0694, 0.5616, 0.6133], ["O", 0.7238, 0.2014, 0.4651], ["O", 0.4645, 0.0766, 0.4671], ["O", 0.9107, 0.4624, 0.6576], ["O", 0.1962, 0.1868, 0.7556], ["O", 0.0026, 0.8551, 0.8822], ["Sc", 0.9145, 0.9189, 0.8343], ["O", 0.8441, 0.0781, 0.837], ["Si", 0.753, 0.7624, 0.794], ["O", 0.2138, 0.2315, 0.4764], ["O", 0.6879, 0.9271, 0.6864], ["Si", 0.0339, 0.7309, 0.905], ["O", 0.9512, 0.003, 0.6956], ["O", 0.5443, 0.4929, 0.4638], ["O", 0.015, 0.5686, 0.4575], ["O", 0.8003, 0.7119, 0.6779], ["Si", 0.9851, 0.6118, 0.7881], ["O", 0.0247, 0.7271, 0.9547], ["O", 0.6292, 0.7151, 0.7746], ["Sc", 0.7976, 0.9958, 0.7268], ["O", 0.7572, 0.288, 0.8158], ["O", 0.2014, 0.471, 0.6744], ["O", 0.5535, 0.194, 0.8359], ["O", 0.6824, 0.7372, 0.5424], ["O", 0.7585, 0.1155, 0.9614], ["O", 0.4503, 0.5317, 0.7922], ["O", 0.1505, 0.5445, 0.527], ["Si", 0.7696, 0.8045, 0.5091], ["Si", 0.2821, 0.9879, 0.6467], ["Sc", 0.5778, 0.8764, 0.5662], ["Si", 0.9403, 0.4745, 0.6097], ["O", 0.5567, 0.7228, 0.6906], ["O", 0.1439, 0.7911, 0.5448], ["O", 0.6277, 0.6293, 0.9859], ["O", 0.984, 0.2886, 0.9636], ["Si", 0.2062, 0.5075, 0.6257], ["O", 0.5284, 0.553, 0.6192], ["O", 0.5954, 0.0596, 0.5746], ["O", 0.2178, 0.7017, 0.4654], ["O", 0.6355, 0.7819, 0.6213], ["O", 0.1826, 0.6938, 0.8967], ["O", 0.0872, 0.2149, 0.5342], ["O", 0.4245, 0.6405, 0.5123], ["O", 0.3634, 0.8761, 0.4372], ["O", 0.9967, 0.5858, 0.7401], ["Sc", 0.339, 0.8074, 0.9213], ["Si", 0.1464, 0.8511, 0.7867], ["Sc", 0.4834, 0.558, 0.8609], ["O", 0.2774, 0.8587, 0.8091], ["Si", 0.4738, 0.1304, 0.5903], ["Sc", 0.7122, 0.1223, 0.519], ["O", 0.0306, 0.003, 0.5271]]}, "definitions": "The barrier for holes is the channel's valence edge less the insulator's, and that for electrons is the insulator's conduction edge less the channel's. By our own rule, the glass's valence edge passes over one filled level for every 20 anions, which in oxides usually puts it 0.2 to 0.7 eV under the highest, and with nitrogen can put it further. Its conduction edge passes over up to as many empty levels that are spread over fewer than ten atoms.", "run_times": ["r²SCAN and HSE06 on the channel's crystal in our DFT code (8 atoms): 120 s on 16 vCPUs (Intel Xeon).", "melt, quench and vibrations of the glass with PET-MAD, 6 runs (112 atoms): 978 to 3,005 s each on 4 vCPUs (AMD EPYC, Intel Xeon).", "r²SCAN relaxation of the glass in our DFT code, 6 runs (112 atoms): 117 to 459 s each on 16 vCPUs (AMD EPYC).", "levels of the glass in our DFT code, once with HSE06 and twice with dielectric-dependent PBE0, 6 runs (112 atoms): 226 to 379 s each on 16 vCPUs (AMD EPYC, Intel Xeon).", "melt and quench of the insulator on the channel with PET-MAD, 10 runs (230 atoms): 739 to 1,577 s each on 16 vCPUs (AMD EPYC, Intel Xeon).", "r²SCAN relaxation of the stack in our DFT code, 10 runs (230 atoms): 139 to 426 s each on 16 vCPUs (AMD EPYC, Intel Xeon)."]}